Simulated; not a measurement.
{"formula": "Y3InC", "space_group": "Pm-3m", "property": "phonon-limited electrical resistivity", "method": {"name": "An attempt at harmonic phonons and their coupling to the electrons by linear response in r²SCAN, without spin–orbit coupling, and then at the Boltzmann equation, whose result our own script scales to the converged plasma energy", "program": "dft"}, "notes": ["The DFT code relaxed the crystal again in r²SCAN, where its volume is the same. Linear response gave its harmonic phonons and their coupling to the electrons, on a mesh that stands for a supercell 15 Å wide. The electrons' smearing of 0.4 eV, with which the phonons were calculated, can hide a weak charge-density wave. For the sums over the Fermi surface, the phonons and their coupling were interpolated onto a much denser mesh."], "caution": "Some of these results are doubtful; see the notes after them.", "structure": {"cell": {"a": 4.919}, "sites": [["Y", "3c", 0, 0.5, 0.5], ["In", "1a", 0, 0, 0], ["C", "1b", 0.5, 0.5, 0.5]], "relaxed_in": "r²SCAN", "starting_structure": "a calculated one from the Materials Project"}, "values": {"resistivity_300K_microohm_cm": null}, "ground_state": {"method": "r²SCAN", "program": "dft", "energy_above_hull_meV_per_atom": 0, "magnetic_order": "none"}, "notes_on_the_results": {"notes": ["No value is given. It is a semimetal or a poor metal, with a plasma energy of 0.7 eV in r²SCAN, whose few carriers depend too much on the functional and the mesh.", "The run's numbers follow all the same. They may be far off.", "By the Boltzmann equation, phonons give a perfect crystal 51.1 μΩ cm at 300 K.", "Carriers, in r²SCAN: a plasma energy of 0.68 eV, 0.06 states per eV per atom at the Fermi level, and a root mean square speed of 0.26 × 10⁶ m/s.", "Scattering: λ = 0.02, and λ_tr = 0.03 with each collision counted by how much it turns the current. Half of λ_tr comes from phonons under 13.6 meV. The lifetime, by Drude's formula, is 205 fs.", "In μΩ cm, the resistivity is 1207 λ_tr over the square of the plasma energy in eV, times 0.92 for how fully 300 K excites the phonons, and times 0.84 for the rest: the current favours the states that scatter least, and the bands change within kT of the Fermi level. With only the temperature and the phonons' excitation changed, as in Ziman's formula, it rises by 0.384% per K at 300 K, and falls to 7.81 μΩ cm at 77 K, where that formula errs high. Half of the resistivity at 77 K comes from phonons under 12.7 meV.", "The mean free path, weighted by the current, is 63.7 nm. A square wire 8 nm wide along an edge of the cubic cell would have 481 μΩ cm, if its walls scatter every electron diffusely. Wires in other directions may differ: in our two tests on cubic metals, they gave up to 7% more in NiAl, and about twice as much in ReO₃.", "By Drude's formula, the resistivity is scaled from the plasma energy on the Fermi surface's mesh to the converged one. The mean free path isn't scaled, and its change with the mesh isn't given. With an eighth of the points on the mesh for the Fermi surface, the resistivity comes out 6% higher, and the wire's differs by 1%. The density of states on the mesh for the Fermi surface is 5% below the converged one, so λ is probably about as much too low. The figure that is given for the states at the Fermi level is the converged one, and not the mesh's. The phonons' own mesh wasn't refined. The phonons were calculated directly at none of the wavevectors that would double the primitive cell, so an instability there could be missed.", "The remaining notes are on the crystal's structure and ground state.", "The ground state's bands, in r²SCAN, touch or overlap only slightly, and that functional can close a real gap."], "on_the_method": {"known_error": "In our tests it gave 0.35 to 1.6 times the measured resistivities of 37 compounds, and typically 0.85 times. Those runs had passed the checks that this one failed."}}, "run_times": {"this_property": ["r²SCAN single point, 2 runs (5 atoms): 7 s (5×5×5 k-mesh) and 8 s (686 k-points) on 4 vCPUs (AMD EPYC).", "r²SCAN relaxation (5 atoms, 500 k-points, 2 steps): 9 s on 4 vCPUs (AMD EPYC).", "r²SCAN DFPT electron–phonon coupling with its ground state, Boltzmann resistivity and Eliashberg equations (5 atoms, 6×6×6 k-mesh, 3×3×3 q-mesh, 18×18×18 fine k- and q-mesh): 11 min on 16 vCPUs (AMD EPYC).", "Together these used 3.0 vCPU-hours."]}}